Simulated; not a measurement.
{"formula": "Hg2CdZnS4", "space_group": "I-42m", "property": "self-trapping of a carrier as a small polaron", "of": {"carrier": "hole"}, "method": {"name": "r²SCAN supercell at one k-point, searched from several distortions in PBEsol, with the carrier's self-interaction avoided by taking its energy from an orbital of the distorted, neutral cell and its forces from a run with a twentieth of it, and corrected for the cell's size", "program": "VASP 6.6.1, with our DFT code for the permittivities, and pydefect 0.10.1 for the correction", "known_error": "In 34 cases in oxides and halides, of which only three were free holes, it agreed with measurement on whether a carrier traps itself."}, "notes": ["The values leave out spin–orbit coupling."], "caution": "Some of these results are doubtful; see the notes after them.", "structure": {"cell": {"a": 5.783, "c": 11.514}, "sites": [["Hg", "4d", 0, 0.5, 0.25], ["Cd", "2a", 0, 0, 0], ["Zn", "2b", 0, 0, 0.5], ["S", "8i", 0.2349, 0.2349, 0.3835]], "relaxed_in": "r²SCAN", "starting_structure": "a calculated one from the Alexandria database"}, "values": {"trapping_energy_eV": 0.0}, "ground_state": {"method": "r²SCAN", "program": "our DFT code", "energy_above_hull_meV_per_atom": 24, "magnetic_order": "none"}, "repeats": [{"of": "the study of self-trapping", "report": ["Our DFT code checked the hole's lowest localised state with r²SCAN, on VASP's structures and with its own PAW files. It didn't repeat the search or the permittivities. Its orbitals weren't examined, so only VASP's show that the hole is localised, and on which atoms. With VASP's values in brackets, the hole costs 0.48 eV more than a free one (0.48). Its hopping barrier is 0.00 eV (0.00), since a free hole needn't hop.", "Our DFT code only recomputed the energies on VASP's structures."], "run_times": {"this_calculation": ["Our DFT code, r²SCAN single point, 2 runs (48 atoms, 1 k-point): 13 to 17 s each on 4 vCPUs (AMD EPYC).", "Our DFT code, r²SCAN single point with band energies (8 atoms, 5×5×5 k-mesh, bands at 16 k-points): 10 s on 4 vCPUs (AMD EPYC).", "pydefect, finite-size charge corrections: 3 s on 4 vCPUs (AMD EPYC).", "Together these used 2.9 vCPU-minutes."]}}], "notes_on_the_results": {"notes": ["The supercell has 48 atoms, and its images lie 10.8 Å apart. In that cell, at one mean-value k-point, away from Γ, VASP relaxed four starting distortions with PBEsol, and then with r²SCAN the lowest that stayed localised and the likeliest that didn't. In r²SCAN, at that k-point, the undistorted cell's highest filled orbital is 71% on S, 19% on Hg and 6% on Zn, counting only what lies within spheres about the atoms.", "No self-trapped hole was found. Held on a pair of S that were 4.10 Å apart, it costs 0.48 eV more than a free hole at the valence-band top, and is on the verge of spreading out. So the trapping energy is given as 0. A large polaron, wider than the cell, isn't ruled out.", "A starting distortion around a single atom was calculated for S, and for no other element. The valence-band top is mixed with Hg's 5d levels, which r²SCAN puts too high. That favours a free hole, so a hole that would trap itself may have been missed.", "The remaining notes are on the crystal's structure and ground state.", "Without spin–orbit coupling, a narrow gap in r²SCAN of a compound of Sb, Te, Hg or Tl can be too wide as well as too narrow."]}, "run_times": {"this_property": ["Our DFT code, r²SCAN DFPT Γ-point phonons, permittivity and Born charges with their ground state (8 atoms, 200 k-points, further k-points of its own for the field's response): 52 s on 16 vCPUs (AMD EPYC).", "pydefect, finite-size charge corrections, 3 runs: 2 to 5 s each on 4 vCPUs (AMD EPYC), summing to 10 s."]}}